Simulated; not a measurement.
{"formula": "Ag2AuAlF6", "space_group": "C2/m", "property": "Seebeck coefficient against doping and temperature", "of": {"carriers": "electrons"}, "method": {"name": "Boltzmann equation at a constant relaxation time, on HSE06's bands with spin–orbit coupling, as our own script fitted them to its levels and r²SCAN's", "program": "The DFT code and BoltzTraP2 26.3.1", "known_error": "In our only tests with gaps over 1 eV in r²SCAN, on three oxides and TiCoSb, whose gaps reach 2.2 eV, it fell short of all 14 measured coefficients, typically by a third."}, "notes": ["BoltzTraP2 interpolated the bands from 557 k-points that symmetry leaves distinct, and misses further points near the edges by about 1 meV.", "Each mass is that of one parabolic band with as many electrons and the same conductivity or Seebeck coefficient.", "The values without an axis are for grains of all orientations side by side. In so low a symmetry the axes are the conductivity's principal ones, which are found anew at each doping and temperature.", "While one sign of carrier conducts, the coefficient depends on how the relaxation time changes with energy, and not on its length. The second set of values has scattering in proportion to the density of states, which in doped crystals missed measurements by more, nearly always falling short, and sometimes had the wrong sign.", "The highest power factor is sought among the dopings of 10¹⁷ to 10²¹ per cm³ that give the coefficient the carriers' own sign, and leave the Fermi level within 0.5 eV of the gap.", "Doping only moves the Fermi level in the static crystal's bands, which is crude at 10²¹ per cm³. Phonon drag and polarons are left out, and whether the crystal can be so doped or so heated isn't calculated.", "The remaining notes are on the crystal's structure and ground state.", "r²SCAN puts Cu's and Ag's filled d levels too high, so such a compound's gap is typically 1 to 2 eV too narrow, and can close."], "structure": {"cell": {"a": 6.937, "b": 8.334, "c": 5.043, "beta": 111.84}, "sites": [["Ag", "4g", 0, 0.1757, 0], ["Au", "2c", 0, 0, 0.5], ["Al", "2d", 0, 0.5, 0.5], ["F", "4i", 0.3141, 0, 0.6873], ["F", "8j", 0.149, 0.3477, 0.7383]], "relaxed_in": "r²SCAN", "starting_structure": "a calculated one from the Alexandria database"}, "values": {"net_doping_per_cm3": [1e+18, 1e+19, 1e+20, 1e+21], "seebeck_coefficient_microvolt_per_K": {"300 K": [-567, -371, -190, -60], "600 K": [-669, -471, -277, -108], "900 K": [-720, -522, -326, -142]}, "seebeck_coefficient_with_scattering_by_density_of_states_microvolt_per_K": {"300 K": [-494, -299, -127, -38], "600 K": [-604, -406, -218, -75], "900 K": [-665, -467, -273, -106]}, "seebeck_coefficient_by_axis_microvolt_per_K": {"best conducting": {"300 K": [-568, -371, -189, -54], "600 K": [-663, -465, -271, -98], "900 K": [-710, -512, -316, -130]}, "second": {"300 K": [-571, -375, -193, -61], "600 K": [-672, -474, -280, -109], "900 K": [-722, -524, -327, -141]}, "third": {"300 K": [-546, -351, -183, -103], "600 K": [-716, -519, -331, -166], "900 K": [-787, -589, -392, -200]}}, "conductivity_over_relaxation_time_1e18_per_ohm_m_s": {"300 K": [0.025, 0.25, 2.4, 21], "600 K": [0.023, 0.23, 2.2, 21], "900 K": [0.021, 0.21, 2.1, 20]}, "conductivity_over_relaxation_time_by_axis_1e18_per_ohm_m_s": {"best conducting": {"300 K": [0.051, 0.51, 5.0, 42], "600 K": [0.046, 0.46, 4.5, 39], "900 K": [0.041, 0.41, 4.1, 36]}, "second": {"300 K": [0.018, 0.18, 1.8, 17], "600 K": [0.018, 0.18, 1.7, 16], "900 K": [0.017, 0.17, 1.7, 16]}, "third": {"300 K": [0.0045, 0.044, 0.39, 5.2], "600 K": [0.0046, 0.046, 0.46, 6.2], "900 K": [0.0056, 0.056, 0.58, 7.1]}}, "fermi_level_above_the_conduction_band_bottom_eV": {"300 K": [-0.1, -0.04, 0.03, 0.18], "600 K": [-0.27, -0.15, -0.02, 0.17], "900 K": [-0.45, -0.27, -0.09, 0.14]}, "conductivity_mass_in_electron_masses": {"300 K": [1.1, 1.1, 1.2, 1.3], "600 K": [1.2, 1.2, 1.3, 1.4], "900 K": [1.3, 1.3, 1.3, 1.4]}, "seebeck_mass_in_electron_masses": {"300 K": [1.8, 1.8, 1.9, 2.0], "600 K": [1.9, 1.9, 2.0, 2.0], "900 K": [1.9, 1.9, 1.9, 1.9]}, "highest_power_factor_over_relaxation_time_1e10_W_per_m_K2_s": {"300 K": 10, "600 K": 26, "900 K": 40}, "doping_at_that_power_factor_per_cm3": {"300 K": 3e+20, "600 K": 6e+20, "900 K": 8e+20}, "seebeck_coefficient_at_that_power_factor_microvolt_per_K": {"300 K": -119, "600 K": -146, "900 K": -161}, "gap_of_these_bands_eV": 2.96}, "ground_state": {"method": "r²SCAN", "program": "dft", "energy_above_hull_meV_per_atom": 47, "magnetic_order": "none"}, "notes_on_the_results": {"notes": ["The bands are r²SCAN's, corrected by a fit to HSE06's own levels at 73 k-points. Near the edges the fit misses a point that is left out of it by about 20 meV, on average.", "The bands have a gap of 2.96 eV, against a gap of 1.78 eV in r²SCAN with spin–orbit coupling.", "Within 0.3 eV of their bottom, the conduction bands have minima at Γ (one valley)."]}, "run_times": {"this_property": ["r²SCAN+SOC single point with band energies, 8 runs (10 atoms, 80 k-points): from 10 s (bands at 11 k-points) to 35 s (bands at 145 k-points) on 16 vCPUs, summing to 2.9 min.", "Gaussian-process model of a hybrid's correction to the bands, 4 runs: 1 to 2 s each on 4 vCPUs (AMD EPYC), summing to 5 s.", "HSE06+SOC single point with band energies, 3 runs (10 atoms, 24 k-points, light settings): from 48 s (bands at 19 k-points) to 75 s (bands at 24 k-points) on 16 vCPUs (Intel Xeon), summing to 3.2 min.", "BoltzTraP2, band interpolation and Boltzmann transport (10 atoms, 6 bands, 557 irreducible k-points): 6 s on 4 vCPUs (AMD EPYC).", "BoltzTraP2, band interpolation and search for valleys (10 atoms, 6 bands, 557 irreducible k-points): 4 s on 4 vCPUs (AMD EPYC).", "Together these used 98 vCPU-minutes."]}}